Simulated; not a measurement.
{"formula": "HfO2", "space_group": "P4_2/nmc", "property": "Seebeck coefficient against doping and temperature", "of": {"carriers": "electrons"}, "method": {"name": "Boltzmann equation at a constant relaxation time, on r²SCAN's bands with spin–orbit coupling", "program": "The DFT code and BoltzTraP2 26.3.1", "known_error": "In our only tests with gaps over 1 eV in r²SCAN, on three oxides and TiCoSb, whose gaps reach 2.2 eV, it fell short of all 14 measured coefficients, typically by a third."}, "notes": ["BoltzTraP2 interpolated the bands from 310 k-points that symmetry leaves distinct, and misses further points near the edges by about 2 meV.", "Each mass is that of one parabolic band with as many electrons and the same conductivity or Seebeck coefficient.", "The values without an axis are for grains of all orientations side by side.", "While one sign of carrier conducts, the coefficient depends on how the relaxation time changes with energy, and not on its length. The second set of values has scattering in proportion to the density of states, which in doped crystals missed measurements by more, nearly always falling short, and sometimes had the wrong sign.", "Doping only moves the Fermi level in the static crystal's bands, which is crude at 10²¹ per cm³. Phonon drag and polarons are left out, and whether the crystal can be so doped or so heated isn't calculated.", "The remaining notes are on the crystal's structure and ground state.", "The gap in r²SCAN is typically 20 to 30% too narrow, by our tests."], "caution": "Some of these results are doubtful; see the notes after them.", "values": {"net_doping_per_cm3": [1e+18, 1e+19, 1e+20, 1e+21], "seebeck_coefficient_microvolt_per_K": {"300 K": [-539, -344, -165, -51], "600 K": [-645, -447, -256, -116], "900 K": [-725, -527, -334, -174]}, "seebeck_coefficient_with_scattering_by_density_of_states_microvolt_per_K": {"300 K": [-461, -269, -112, -14], "600 K": [-570, -373, -186, -34], "900 K": [-632, -434, -241, -69]}, "seebeck_coefficient_by_axis_microvolt_per_K": {"a": {"300 K": [-543, -347, -167, -50], "600 K": [-647, -450, -258, -120], "900 K": [-730, -532, -339, -181]}, "c": {"300 K": [-529, -334, -159, -51], "600 K": [-638, -441, -251, -105], "900 K": [-710, -512, -318, -153]}}, "conductivity_over_relaxation_time_1e18_per_ohm_m_s": {"300 K": [0.029, 0.29, 2.8, 24], "600 K": [0.026, 0.26, 2.6, 22], "900 K": [0.022, 0.22, 2.2, 19]}, "conductivity_over_relaxation_time_by_axis_1e18_per_ohm_m_s": {"a": {"300 K": [0.031, 0.31, 3.1, 27], "600 K": [0.029, 0.29, 2.9, 25], "900 K": [0.025, 0.25, 2.5, 22]}, "c": {"300 K": [0.023, 0.23, 2.1, 18], "600 K": [0.02, 0.2, 1.9, 16], "900 K": [0.016, 0.16, 1.6, 13]}}, "fermi_level_above_the_conduction_band_bottom_eV": {"300 K": [-0.09, -0.03, 0.05, 0.22], "600 K": [-0.25, -0.13, 0.0, 0.19], "900 K": [-0.44, -0.26, -0.07, 0.15]}, "conductivity_mass_in_electron_masses": {"300 K": [0.98, 0.99, 1.0, 1.2], "600 K": [1.1, 1.1, 1.1, 1.3], "900 K": [1.3, 1.3, 1.3, 1.5]}, "seebeck_mass_in_electron_masses": {"300 K": [1.4, 1.4, 1.5, 1.7], "600 K": [1.6, 1.6, 1.7, 2.2], "900 K": [2.0, 2.0, 2.1, 2.5]}, "highest_power_factor_over_relaxation_time_1e10_W_per_m_K2_s": {"300 K": 8.0, "600 K": 29, "900 K": 56}, "doping_at_that_power_factor_per_cm3": {"300 K": 2e+20, "600 K": 1e+21, "900 K": 1e+21}, "seebeck_coefficient_at_that_power_factor_microvolt_per_K": {"300 K": -130, "600 K": -116, "900 K": -174}, "gap_of_these_bands_eV": 5.27}, "structure": {"origin_choice": 2, "cell": {"a": 3.577, "c": 5.202}, "sites": [["Hf", "2a", 0.75, 0.25, 0.75], ["O", "4d", 0.25, 0.25, 0.0539]], "relaxed_in": "r²SCAN", "starting_structure": "a calculated one from the Materials Project"}, "ground_state": {"method": "r²SCAN", "program": "dft", "energy_above_hull_meV_per_atom": 48, "magnetic_order": "none"}, "notes_on_the_results": {"notes": ["The bands have a gap of 5.27 eV, against a gap of 5.27 eV without spin–orbit coupling.", "Within 0.3 eV of their bottom, the conduction bands have minima at Γ (one valley) and at Γ (one valley, 0.03 eV higher).", "The highest power factor is sought among the dopings of 10¹⁷ to 10²¹ per cm³ that give the coefficient the carriers' own sign, and leave the Fermi level within 0.5 eV of the gap. At 600 and 900 K it is still rising at one of those limits.", "The remaining notes are on the crystal's structure and ground state.", "The crystal lies 48 meV per atom above another structure of this formula, a measured one (COD 1528988) in space group P2_1/c."]}, "run_times": {"this_property": ["r²SCAN+SOC single point with band energies, 2 runs (6 atoms, 150 k-points): 37 s (bands at 49 k-points) and 65 s (bands at 72 k-points) on 4 vCPUs.", "r²SCAN+SOC single point with band energies (6 atoms, 150 k-points, bands at 225 k-points): 18 s on 16 vCPUs (AMD EPYC).", "BoltzTraP2, band interpolation and Boltzmann transport (6 atoms, 10 bands, 310 irreducible k-points): 14 s on 4 vCPUs (Intel Xeon).", "BoltzTraP2, band interpolation and search for valleys (6 atoms, 10 bands, 310 irreducible k-points): 6 s on 4 vCPUs (AMD EPYC).", "Together these used 13 vCPU-minutes."]}}